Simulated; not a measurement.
{"formula": "Y4AlSeS2", "space_group": "P2/m", "property": "optical response and colour of a metal", "method": {"name": "r²SCAN", "program": "dft", "known_error": "In our tests on 21 metals, its reflectance near 633 nm missed the measured one by 4 percentage points in the median, but by 19 to 28 in copper, TiN and AuAl₂, and in an earlier test by 38 in VN."}, "notes": ["The spectrum is that of independent particles, without local fields or spin–orbit coupling. The free electrons' damping isn't calculated, but taken as 0.1 eV. The transitions between bands are smeared by 0.1 eV, and their lifetimes, which would smooth peaks and dips, are left out.", "A reflectance is a flat surface's at normal incidence, and the colour is that of its mirror reflection in daylight. They and ε are means over polarisations. The film is free-standing and has that mean ε, and the sunlight is AM1.5G. The sphere is far smaller than the wavelength, and a value for a range is a mean over photon energy.", "The lowest plasmon is taken as the first energy at which ε₁ rises through zero with an ε₂ under 2, or under 5 if that zero is sharp. The strongest peak of energy loss can lie far higher. Over 8 eV ε₁ often grazes zero, so the plasmon can be many eV wide, and another zero could have counted. Its energy hasn't been tested against measurement."], "values": {"unscreened_plasma_energy_of_free_electrons_eV": 3.43, "least_unscreened_plasma_energy_over_polarisations_eV": 3.01, "polarisation_of_plasmon_and_onset": "in the direction in which the crystal conducts best", "lowest_plasmon_eV": 12.49, "interband_onset_eV": null, "reflectance_percent": {"450 nm": 37, "550 nm": 40, "633 nm": 45, "650 nm": 46}, "permittivity_at_633_nm": {"ε1": -0.98, "ε2": 10}, "interband_ε2": {"0.5 eV": 31, "0.75 eV": 25, "1 eV": 22, "1.25 eV": 17, "1.5 eV": 13, "2 eV": 9.7, "3 eV": 6.3, "5 eV": 5.4}, "plasmonic_quality_−ε1/ε2_at_633_nm": 0.1, "colour_CIELAB": {"L*": 70, "a*": 3, "b*": 4, "C*": 5}, "sunlight_absorbed_by_an_opaque_piece_percent": 52, "daylight_through_a_10_nm_film_percent": 44, "width_of_hyperbolic_range_eV": 0.0, "absorption_of_a_small_sphere_in_water_um2_per_um3": {"400 to 700 nm": 27, "700 to 1350 nm": 9.4}, "mean_interband_ε2_from_800_to_2500_nm": 21}, "structure": {"cell": {"a": 7.079, "b": 3.921, "c": 7.111, "beta": 108.5}, "sites": [["Y", "2m", 0.2592, 0, 0.7601], ["Y", "2n", 0.261, 0.5, 0.2553], ["Al", "1a", 0, 0, 0], ["Se", "1f", 0, 0.5, 0.5], ["S", "1e", 0.5, 0.5, 0], ["S", "1g", 0.5, 0, 0.5]], "relaxed_in": "r²SCAN", "starting_structure": "a calculated one from the Alexandria database"}, "ground_state": {"method": "r²SCAN", "program": "dft", "energy_above_hull_meV_per_atom": 74, "magnetic_order": "none"}, "notes_on_the_results": {"notes": ["The free electrons' plasma energy is 3.43 eV (3.9 at 32° from a, 3.3 at 50° from c and 3.0 along b). The plasmon is given for light polarised in the direction in which the crystal conducts best. That polarisation's ε₁ first rises through zero at 1.40 eV, but with an ε₂ of 13 that is too damped to count as a plasmon. The lowest zero that is sharp, or has little loss, is the plasmon at 12.49 eV.", "For light polarised in the direction in which the crystal conducts best, the ε₂ of the transitions between bands is already over 1 at 0.3 eV, the lowest energy that is looked at, so no onset is given. A clear window, in which it stays under 1 just above the plasmon, is looked for only where the plasmon lies under 5 eV.", "At 633 nm, by axis, ε is −2.9 + 9.3i along b, −0.31 + 11i at 13° from c and 0.26 + 10i at 32° from a. Depending on the polarisation, the reflectance runs from 42 to 49%, a contrast of 7 points.", "Between 0.5 and 5 eV, a small sphere of it in water absorbs with its most prominent peak at 3.10 eV, where its cross-section for each volume is 43 μm² per μm³ and ε is −0.56 + 5.1i for the polarisation that absorbs most. The sphere's plasmon needs ε₁ near −3.5 and a small ε₂.", "From 1.38 eV to 2.92 eV, ε₁ is negative for one polarisation and positive for another, and that is the widest of several such stretches. But to count as hyperbolic it has to be larger in size than ε₂ in both, and no such range is 0.05 eV wide. Within that stretch it comes nearest at 2.21 eV, where ε is −1.0 + 7.3i along b and 1.2 + 8.8i at 38° from c."]}, "run_times": {"this_property": ["r²SCAN single point with independent-particle optics (8 atoms, 324 k-points, 112 bands, k·p interpolation between the k-points): 1.8 min on 4 vCPUs (AMD EPYC)."]}}